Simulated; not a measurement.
{"series": "Capture at the levels of Zr_Ga–O_i in β-Ga₂O₃", "what_changes": "the charge", "about": "These values are gathered from the members' own records, and the series may have further members that aren't given here. A pair of members is compared in the methods that have both. The methods disagree on it if two put it in opposite orders, each by more than any stated margin, and it's otherwise too close to tell if one is within that margin. Signs are counted likewise. A percentage is null where the mean size is within the margin. Agreement between methods doesn't show that they're right.", "quantities": [{"quantity": "the level above the valence band, in eV", "methods_and_checks": ["DFT, in supercells of 120 to 224 sites, with the screened hybrid HSE06, r²SCAN with 1/ε∞ of exact exchange (DD-r²SCAN), the middle-range hybrid HISS and plain r²SCAN. Each has its own band edges and its own curves, along the line between the two charges' minima. A small v is a vacancy. HSE06's levels passed their lab check, missing 55 measured ones, mostly in Si, Ge and GaN, by 0.13 eV on average (10% of the gap), while HISS's and r²SCAN's failed it. HSE06's differences within a host missed by 0.14 eV, nearly their own mean size, its only three in oxides were about 0.4 eV too shallow, and no gate oxide or silicon nitride was checked."], "members": [{"member": "(+1/0)", "note": "It lies on site 2 of Ga's 2 kinds (6 O at a mean 2.00 Å in the crystal). 0 is never the stable charge. Its own record has further notes.", "HSE06": 2.63, "DD-r²SCAN": 3.2, "HISS": 3.31, "r²SCAN": 1.57}, {"member": "(0/-1)", "note": "It lies on site 2 of Ga's 2 kinds (6 O at a mean 2.00 Å in the crystal). 0 is never the stable charge. Its own record has further notes.", "HSE06": 2.23, "DD-r²SCAN": 2.93, "HISS": 2.77, "r²SCAN": 1.46}], "agreement": {"margin": 0.03, "all methods": {"on_each_member's_sign": {"agree": 2, "disagree": 0}, "on_each_pair's_order": {"disagree": 0}}, "DD-r²SCAN against HSE06": {"on_each_member's_sign": {"agree": 2, "disagree": 0}, "on_each_pair's_order": {"disagree": 0}, "mean_difference": 0.635, "mean_absolute_difference_as_percent_of_the_mean_size": 26.1, "mean_absolute_difference_in_changes_between_members_as_percent_of_their_mean_size": 32.5}, "HISS against HSE06": {"on_each_member's_sign": {"agree": 2, "disagree": 0}, "on_each_pair's_order": {"disagree": 0}, "mean_difference": 0.61, "mean_absolute_difference_as_percent_of_the_mean_size": 25.1, "mean_absolute_difference_in_changes_between_members_as_percent_of_their_mean_size": 35.0}, "r²SCAN against HSE06": {"on_each_member's_sign": {"agree": 2, "disagree": 0}, "on_each_pair's_order": {"disagree": 0}, "mean_difference": -0.915, "mean_absolute_difference_as_percent_of_the_mean_size": 37.7, "mean_absolute_difference_in_changes_between_members_as_percent_of_their_mean_size": 72.5}}}, {"quantity": "the mean of the two charges' relaxation energies, in eV", "methods_and_checks": ["DFT, in supercells of 120 to 224 sites, with the screened hybrid HSE06, r²SCAN with 1/ε∞ of exact exchange (DD-r²SCAN), the middle-range hybrid HISS and plain r²SCAN. Each has its own band edges and its own curves, along the line between the two charges' minima. A small v is a vacancy. These missed their lab check: 20 in HSE06, mostly in GaN, were too large by 0.17 eV on average (53% of their mean), as an offset and not a factor, though changes within a host were good to 28%."], "members": [{"member": "(+1/0)", "note": "It lies on site 2 of Ga's 2 kinds (6 O at a mean 2.00 Å in the crystal). 0 is never the stable charge. Its own record has further notes. HSE06's, DD-r²SCAN's, HISS's and r²SCAN's rest on an extended curve.", "HSE06": 3.07, "DD-r²SCAN": 3.44, "HISS": 3.74}, {"member": "(0/-1)", "note": "It lies on site 2 of Ga's 2 kinds (6 O at a mean 2.00 Å in the crystal). 0 is never the stable charge. Its own record has further notes.", "HSE06": 1.89, "DD-r²SCAN": 2.04, "HISS": 2.1, "r²SCAN": 1.62}]}, {"quantity": "the classical barrier to capturing an electron, in eV, where the level is in the gap and the curves give one under 2.5", "methods_and_checks": ["DFT, in supercells of 120 to 224 sites, with the screened hybrid HSE06, r²SCAN with 1/ε∞ of exact exchange (DD-r²SCAN), the middle-range hybrid HISS and plain r²SCAN. Each has its own band edges and its own curves, along the line between the two charges' minima. A small v is a vacancy. These missed their lab check: half of 16 in HSE06 were 0.12 to 2.3 eV where the measured activation energy is under 0.09, so a high one doesn't show that the real capture is slow."], "members": [{"member": "(+1/0)", "note": "It lies on site 2 of Ga's 2 kinds (6 O at a mean 2.00 Å in the crystal). 0 is never the stable charge. Its own record has further notes. DD-r²SCAN's rests on an extended curve."}, {"member": "(0/-1)", "note": "It lies on site 2 of Ga's 2 kinds (6 O at a mean 2.00 Å in the crystal). 0 is never the stable charge. Its own record has further notes.", "HSE06": 0.05, "DD-r²SCAN": 0.01, "HISS": 0.0}]}, {"quantity": "the classical barrier to capturing a hole, in eV, where the level is in the gap and the curves give one under 2.5", "methods_and_checks": ["DFT, in supercells of 120 to 224 sites, with the screened hybrid HSE06, r²SCAN with 1/ε∞ of exact exchange (DD-r²SCAN), the middle-range hybrid HISS and plain r²SCAN. Each has its own band edges and its own curves, along the line between the two charges' minima. A small v is a vacancy. These missed their lab check: half of 16 in HSE06 were 0.12 to 2.3 eV where the measured activation energy is under 0.09, so a high one doesn't show that the real capture is slow."], "members": [{"member": "(+1/0)", "note": "It lies on site 2 of Ga's 2 kinds (6 O at a mean 2.00 Å in the crystal). 0 is never the stable charge. Its own record has further notes.", "HSE06": 0.01, "DD-r²SCAN": 0.09, "HISS": 0.04, "r²SCAN": 0.01}, {"member": "(0/-1)", "note": "It lies on site 2 of Ga's 2 kinds (6 O at a mean 2.00 Å in the crystal). 0 is never the stable charge. Its own record has further notes. HSE06's, DD-r²SCAN's, HISS's and r²SCAN's rest on an extended curve.", "r²SCAN": 0.04}]}]}